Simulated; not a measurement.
{"formula": "HfSiO4", "space_group": "I4_1/amd", "property": "point defect", "of": {"defect": "Mo on Si's site"}, "method": {"name": "HSE06 supercell at one k-point, with the atoms relaxed from where r²SCAN left them after a search in PBEsol, and corrected for its size, with r²SCAN's changes of energy in a larger supercell of 252 atoms", "program": "VASP 6.6.1, with our DFT code for the band gap and the permittivities, and pydefect 0.10.1 for the correction", "known_error": "Twelve levels of V to Ni in five semiconductors, none an oxide or halide, lay 0.2 eV too near the valence band on average and up to 0.75; those tests had no larger supercell, no relaxation in the hybrid and no 4d or 5d guest. This method failed a later check on impurities of many sorts, though it would have passed without the cases in Ge. It missed 11 of 52 measured levels, and we allowed at most a fifth. With each missed one put at a band edge, it was off by 17% of the gap on average, and a guess of mid-gap by 24%. That leaves out 54 more, which it hadn't settled or hadn't been run for. Of the 33 in hosts other than Ge it missed 2, and was off by 9%, against that guess's 24%."}, "notes": ["Where Mo has a partly filled d or f shell, its levels are less sure, since its starting structures and spins come from semilocal functionals, and a hybrid too can misplace such a shell.", "Each charge's spin was chosen at a k-point that splits degenerate levels, and in PBEsol unless another came close there, so a higher one may be the true one. Only the nearest neighbours are listed, so longer bonds may be left out.", "The remaining notes are on the crystal's structure and ground state.", "The gap in r²SCAN is typically 20 to 30% too narrow, by our tests."], "caution": "Some of these results are doubtful; see the notes after them.", "structure": {"origin_choice": 2, "cell": {"a": 6.582, "c": 5.971}, "sites": [["Hf", "4a", 0, 0.75, 0.125], ["Si", "4b", 0, 0.25, 0.375], ["O", "16h", 0, 0.0654, 0.1949]], "relaxed_in": "r²SCAN", "starting_structure": "a measured one from the Crystallography Open Database"}, "values": {"host_band_gap_eV": 7.23, "stable_charges": [2, 1, 0, -1, -3, -4], "transition_levels": [{"charges": "+2/+1", "above_valence_band_eV": 2.8, "below_conduction_band_eV": 4.44}, {"charges": "+1/0", "above_valence_band_eV": 3.64, "below_conduction_band_eV": 3.59}, {"charges": "0/-1", "above_valence_band_eV": 5.07, "below_conduction_band_eV": 2.17}, {"charges": "-1/-3", "above_valence_band_eV": 6.52, "below_conduction_band_eV": 0.71}, {"charges": "-3/-4", "above_valence_band_eV": 6.71, "below_conduction_band_eV": 0.52}], "capture_of_a_carrier": {"charge_before": 0, "captures": "hole", "zero_phonon_line_eV": 3.64, "relaxation_energy_eV": 1.06, "mean_phonon_energy_meV": 88, "huang_rhys_factor": 12.2, "classical_barrier_to_nonradiative_capture_eV": 1.56, "emission_peak_if_radiative_eV": 2.57, "emission_width_at_300_K_eV": 0.74}}, "ground_state": {"method": "r²SCAN", "program": "our DFT code", "energy_above_hull_meV_per_atom": 0, "magnetic_order": "none"}, "notes_on_the_results": {"notes": ["Charges from +2 to −4 were calculated, in a supercell of 96 atoms whose images lie 11.1 Å apart. There, at one mean-value k-point, away from Γ, VASP relaxed 30 defect structures with PBEsol, and then, with r²SCAN, the best at each charge that the defect held. A relaxation stops, often at its first step in the second functional, once it is predicted to gain under 4 meV more in the first or 8 meV in the second, and that gain is counted. One that runs out of steps may have up to 50 meV left. The size correction (after Kumagai and Oba) uses a static permittivity of 11.6.", "VASP then relaxed the perfect cell and seven of the defect's structures in HSE06, on the same lattice. The perfect cell's atoms moved by up to 0.01 Å, which gained 0.01 eV, and the defect's structures were given the same moves beforehand. The valence-band top is the perfect cell's highest level, moved by r²SCAN's step from its k-point to the true top. The gap of 7.23 eV is HSE06's by our DFT code on r²SCAN's structure, less the 0.01 eV by which relaxing narrowed it at the cell's k-point. These values leave out spin–orbit coupling, which hardly changes the ground state's gap.", "With r²SCAN, VASP also relaxed the states that are stable or nearly so in a larger supercell, of 252 atoms whose images lie 14.5 Å apart, and corrected them likewise. That changed their energies by −0.07 eV at +2, −0.05 eV at +1, −0.04 eV at 0, −0.04 eV at −1, +0.01 eV at −2, +0.03 eV at −3 and 0.00 eV at −4. HSE06 wasn't run in that cell, and its energies at those charges are given the same changes.", "As the Fermi level rises through the gap, the defect's charge goes from +2 to +1, then 0, then −1, then −3, then −4. (+2/+1) lies 2.80 eV above the valence-band top and 4.44 eV below the conduction-band bottom. (+1/0) lies 3.64 eV above the valence-band top and 3.59 eV below the conduction-band bottom. (0/−1) lies 5.07 eV above the valence-band top and 2.17 eV below the conduction-band bottom. (−1/−3) lies 6.52 eV above the valence-band top and 0.71 eV below the conduction-band bottom. It takes more than one electron at once (negative U), and there the charge −2 lies 0.22 eV higher. (−3/−4) lies 6.71 eV above the valence-band top and 0.52 eV below the conduction-band bottom.", "Counting from the valence-band top, the study from r²SCAN's energies, in HSE06's gap of 7.24 eV on r²SCAN's structure, has (+2/+1) at 2.98 eV; (+1/0) at 3.77 eV; (0/−1) at 5.21 eV; (−1/−3) at 6.36 eV; (−3/−4) at 6.63 eV.", "At a charge of +2, it has 4 O at 1.73 Å, where Si had 4 O at 1.62 Å. At a charge of +1, with one unpaired electron and 84% of the atoms' spin on one Mo, it has 4 O at 1.78 Å, where Si had 4 O at 1.62 Å. At a charge of 0, with two unpaired electrons and 86% of the atoms' spin on one Mo, it has 4 O at 1.84 Å, where Si had 4 O at 1.62 Å. At a charge of −1, with three unpaired electrons and 89% of the atoms' spin on one Mo, it has 4 O at 1.91 Å, where Si had 4 O at 1.62 Å. At a charge of −3, with one unpaired electron and 78% of the atoms' spin on one Mo, it has 4 O at 1.82 to 2.11 Å, where Si had 4 O at 1.62 Å, and lies 0.3 Å off the site, and one O atom has moved 1.1 Å off its site.", "The defect's own relaxation in HSE06 gained 0.05 eV at +2, 0.02 eV at +1, 0.01 eV at 0, 0.01 eV at −1, 0.01 eV at −2, 0.04 eV at −3 and 0.02 eV at −4.", "At a charge of 0 the defect can capture a hole from the valence-band top, which frees 3.64 eV. The atoms then move, by 2.0 amu^½ Å in mass-weighted distance, and give 1.06 eV to phonons, so the emission peaks at 2.57 eV. Of that relaxation, 0.37 eV is the correction for the cell's size, mostly for the ions' polarisation beyond it. The motion and its forces are only those within the cell. By the forces that set off that motion, the phonons' mean energy is 88 meV, and so the Huang–Rhys factor is 12. That makes the band 0.72 eV wide at half its height in the cold, and 0.74 eV at 300 K. The two states' parabolas cross 1.6 eV up, which is the classical barrier to capture without light. Any error in HSE06's gap passes into these energies. Stiff modes rule the phonons' mean energy, so the Huang–Rhys factor is a lower bound. This isn't the light of a transition within Mo's own d or f shells, which wasn't calculated. In our one test, HSE06 put the emission of C in GaN 0.6 eV too low.", "In the study in r²SCAN, the last electron at a charge of −4 is bound hardly more deeply, if at all, than one that traps itself in the perfect crystal, which gains 0.55 eV with its self-interaction avoided. So it may belong or pass to the host, and that charge may not be stable. HSE06 often makes so wide a gap too narrow, by a few tenths of an eV or, in the widest, by over 2 eV, so levels may lie further from one edge or both than is given, and one just inside the true gap may be missed.", "The functionals r²SCAN, HSE06 and DD-RSH-CAM agree that this defect can turn positive (a donor level) or negative (an acceptor level), but not on its charges: in r²SCAN and HSE06 it is stable at a charge of +2, +1, 0, −1, −3 and −4; in DD-RSH-CAM at +2, +1, 0, −1 and −4. A level counts here however deep it is, and needn't dope the crystal. Of the levels that can be compared, (0/−1) differs most: r²SCAN, HSE06 and DD-RSH-CAM put it 72%, 70% and 66% of the way up their gaps, and differ by 6% of the gap. These results aren't independent: each hybrid starts from r²SCAN's structures and spins and tries no other charge, and r²SCAN takes HSE06's band edges."]}, "run_times": {"this_property": ["Our DFT code, r²SCAN single point (12 atoms, 4×4×4 k-mesh): 4 s on 4 vCPUs (AMD EPYC 9R45).", "Our DFT code, HSE06 single point with band energies (12 atoms, 45 k-points, bands at 6 k-points): 41 s on 16 vCPUs (AMD EPYC).", "Our DFT code, r²SCAN single point with band energies (12 atoms, 192 k-points, bands at 4 k-points): 10 s on 4 vCPUs (AMD EPYC).", "Our DFT code, r²SCAN DFPT Γ-point phonons, permittivity and Born charges with their ground state (12 atoms, 4×4×4 k-mesh, further k-points of its own for the field's response): 31 s on 4 vCPUs (AMD EPYC 9R45).", "pydefect, finite-size charge corrections, 45 runs: 2 to 4 s each on 4 vCPUs, summing to 1.8 min.", "Its runs, timed or not, include those on the perfect crystal, and the semilocal search for the defect's structures."]}}